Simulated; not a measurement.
{"formula": "YAl2Si2", "space_group": "P-3m1", "property": "surface energy and work function", "of": {"face": "(0 0 0 1)", "termination": "Al, with Si at 0.64 Å beneath it as cut"}, "method": {"name": "r²SCAN on a slab", "program": "dft", "known_error": "In our r²SCAN tests, work functions were 0.2 eV too low on average and up to 0.7 (37 faces of 16 crystals), and five elements' mean surface energies within 21% of measurement; compounds' are untested."}, "notes": ["The surface stress is rough: in our test on one face of a metal, it went from 0.8 to 1.9 N/m with the mesh and the thickness.", "The cut breaks 13.2 Al–Si (2.52 Å) bonds per nm², besides 19.8 Al–Al (3.06 Å) contacts, for the two new faces together.", "The slab is bare and stoichiometric. A learned potential (PET-OMat) chose its cut and starting positions, from which r²SCAN relaxed it. A reconstruction may have been missed, and no other thickness was tried."], "values": {"surface_energy_J_per_m2": 0.88, "work_function_eV": 4.2, "tensile_surface_stress_averaged_over_directions_N_per_m": 1.6, "outer_atoms_move_out_from_slab_middle_A": {"Al": -0.12}}, "structure": {"cell": {"a": 4.179, "c": 6.619}, "sites": [["Y", "1a", 0, 0, 0], ["Al", "2d", "1/3", "2/3", 0.3578], ["Si", "2d", "1/3", "2/3", 0.7384]], "relaxed_in": "r²SCAN", "starting_structure": "a measured one from the Crystallography Open Database", "slab": {"atoms": 10, "thickness_A": 13.2, "surface_cell": {"a": 4.18, "b": 4.18, "gamma": 120.0}}}, "ground_state": {"method": "r²SCAN", "program": "dft", "energy_above_hull_meV_per_atom": 0, "magnetic_order": "none"}, "run_times": {"this_property": ["The learned potential PET-OMat, first guess at the structure, which DFT may not use (5 atoms): 7 s on 4 vCPUs (AMD EPYC).", "The learned potential PET-OMat, screening and relaxations of candidate slabs, 3 runs (at most 112 atoms): from 18 s (1 face) to 2.0 min (12 faces) on 16 vCPUs, summing to 2.9 min.", "r²SCAN relaxation in a fixed cell, 4 runs (cell with vacuum): from 7 s (10 atoms, 81 k-points, 5 steps) to 47 s (40 atoms, 25 k-points, 5 steps) on 16 vCPUs, summing to 1.9 min.", "r²SCAN single point, 4 runs: from 17 s (10 atoms, 882 k-points) to 31 s (40 atoms, 49 k-points, cell with vacuum) on 16 vCPUs (AMD EPYC), summing to 95 s.", "r²SCAN single point, 4 runs: from 11 s (10 atoms, 169 k-points, cell with vacuum) to 44 s (5 atoms, 2,106 k-points) on 4 vCPUs (AMD EPYC), summing to 1.8 min.", "Together these used 1.8 vCPU-hours.", "These runs were for 4 cuts of its faces together."]}}